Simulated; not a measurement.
{"subject": "2H-MoTe₂ with As on 2.08% of the Te sites (5.4×10²⁰ cm⁻³)", "series": ["Dopants on 2.08% of the Te sites of 2H-MoTe₂ (5.4×10²⁰ cm⁻³)", "As on Te in 2H-MoTe₂"], "host": {"name": "2H-MoTe₂", "space_group": "P6_3/mmc", "conventional_vectors_ang": {"a": [3.542, 0.0, 0.0], "b": [-1.771, 3.068, 0.0], "c": [0.0, 0.0, 14.181]}, "about": "Its lattice was relaxed beforehand in our DFT code, with r²SCAN+rVV10. It's the bulk layered crystal, and not a monolayer. Where the cell has several layers, only one holds a dopant.", "conduction_edge_at": "0.58 of the way from Γ to K", "valence_edge_at": "Γ"}, "cell": {"about": "One neutral dopant in a periodic cell with the undoped lattice, so the dopants form an ordered array, all of them substitutional, with no pairs, clusters or compensating defects. It doesn't show whether so much can be dissolved, or how much of it would be active in a real sample. In particular, one neutral dopant can't form a negative DX centre by taking another's electron.", "formula": "Mo24Te47As", "nearest_dopants_apart_ang": 12.3, "vectors_ang": [[0.0, 12.271, 0.0], [-10.627, 6.135, 0.0], [0.0, 0.0, 14.181]]}, "structure": {"method": "r²SCAN+rVV10 in VASP 6.6.1 (our patched build), on a k-mesh of 3×3×3, through Γ, with our own optimiser. PBEsol first relaxed 6 starts with no symmetry in a cell of 72 atoms: the dopant on its site, with its neighbours moved out or in, with a bond broken in either of two ways, and shaken. r²SCAN+rVV10 then relaxed the lowest few there, each with the symmetry that it nearly had, and the best once more with no symmetry and a bond stretched. A form with less symmetry is taken only if it's lower by about 0.03 eV. In r²SCAN+rVV10, a dopant whose valence differs from the replaced atom's began with a moment, and unless one is given lost it, or was lower without it. A hybrid's own relaxation, which wasn't run, might trap a carrier that this leaves free.", "site": "Te site, beside 3 Mo", "point_group": "3m", "keeps_the_site's_symmetry": true, "dopant's_move_ang": 0.2, "bonds_ang": ["Mo 2.536", "Mo 2.536", "Mo 2.536"], "the_replaced_atom's_bonds_ang": ["Mo 2.722", "Mo 2.722", "Mo 2.722"], "atoms_near_the_dopant_ang": ["As 0.000 0.000 0.000", "Mo 0.000 1.989 1.572", "Mo -1.723 -0.995 1.572", "Mo 1.723 -0.995 1.572", "Te 0.000 0.000 3.429", "Te -1.754 3.037 -0.222", "Te 3.508 0.001 -0.222", "Te 1.754 3.038 -0.222", "Te -1.753 -3.038 -0.222", "Te -3.508 0.001 -0.222", "Te 1.753 -3.038 -0.222", "Te 0.000 2.034 -3.655", "Te -1.762 -1.017 -3.655", "Te 1.762 -1.017 -3.655"]}, "lattice_strain": {"no_result": "It's left out, as this cell's k-mesh is too coarse. "}, "bands": {"method": "Each method is a self-consistent run in VASP 6.6.1 (our patched build) on the structure above, with a Gaussian smearing of 0.08 eV and no spin–orbit coupling. Our own script unfolds its orbitals by projecting them on the host's Bloch states. A doped cell's band edge is where most of the weight of the host's edge state has gone, so the dopant's own states may lie in the gap beyond it. Where the dopant splits degenerate states, an edge or valley is the mean of those that fold onto one k-point of the cell. Changes are from the same cell with no dopant, and an edge's own shift is against the mean potential at the cores of the host's atoms beyond the dopant's neighbours. A share on an atom is that of the weight within all the atoms' spheres. Carriers count as free where over half of their orbital (or 35%, if that gives a whole number of them) lies on the host's few states nearest the edge, or nearly all on its nearest dozen, and the edge itself holds some. Two filled orbitals that share one such state evenly count as one. The plane waves reach 330 eV, with the PAW files As_GW, Mo_sv and Te_GW. The undoped host's Fermi surface for that many carriers comes from fine k-meshes of its primitive cell, in the same method, at 0 K, and gives the rigid bands' values. The unfolded band's shift and slope at 2 pairs of k-points then give the values with the dopant, and those with the same carriers in a uniform background in its place. Those points lie away from the array's Bragg planes, on HSE06's surface for the nearest of 0.5, 1, 2 or 3 carriers in the cell. An ordered array also slows an orbital just by mixing in the host's states that it folds nearby, as a random alloy wouldn't. So the slope is divided by that which the same mixture of up to 14 of the nearest would have in the rigid bands. The Fermi level and the edges keep the array's repulsion between those states, except among nearly level ones, whose mean is taken. The optical mass is ne²/ε₀ωp², with ωp unscreened, so a measured plasma edge lies lower by about √ε∞. It has no enhancement by phonons. None of these functionals has the carriers' dynamical screening, which narrows a real doped crystal's gap, and only the hybrid has part of their exchange. The absorption edge is the lowest vertical transition that the carriers don't block, whether or not it's allowed, with no excitons or band tails. The band that holds no carriers is taken to shift as its edge does.", "known_error": "The masses missed our check against measured plasma energies: for 10 pairs of host and dopant, HSE06's median error was 32%, and the meta-GGAs' 19 to 34%. In HSE06, Mo in In₂O₃ got no mass, and counts as a miss. P in Ge was within 1%, Sn in In₂O₃ about 10% too light, C in GaAs 45% too heavy, and Nb in SrTiO₃ 65% too light. Two labs' masses for Al in ZnO themselves differ by a factor of 1.8. The rise of the absorption edge, or of the Fermi level over the valence edge, missed our check: for 10 donors in oxides and GaN, HSE06's was always above the measured one, by a median of 0.24 eV, or 82%, and the meta-GGAs' by 0.23 to 0.29 eV. It had the right order in 39 of the 41 pairs of one lab's samples that differ by over 0.05 eV. The gap's narrowing by carriers missed our check: for Si in β-Ga₂O₃ and Zn in GaAs, HSE06 gave only about 12% of that inferred from measurements, and the meta-GGAs about 5%. In our tests on F in ZnO and Al in Si, a cutoff of 620 eV with finer grids moved the meta-GGAs' change of gap, Fermi level and mass by at most 1%. For Al in 54 atoms of Si, a finer k-mesh moved HSE06's by 3%, 1% and under 1%. The array's shape matters. For 147 dopants in two shapes of cell, scaled to one concentration, r²SCAN's change of gap differed by a median of 0.012 eV (28% of it), and for one in ten by over 0.04 eV, or more than its own size. Between two shapes of cell, for 120 donors and acceptors in r²SCAN, the dopant's effect on the Fermi level differed by a median of 0.006 eV (2% of its depth), and for one in ten by over 0.04 eV (9%). Its effect on the mass differed by under 4% of the mass for nine in ten. ", "r²SCAN, a meta-GGA": {"k_mesh": "3×3×3, through Γ", "spin": "It was started with a moment, and lost it.", "outcome": "Each dopant gives 1 free hole to the host's valence band, or 5.4×10²⁰ cm⁻³.", "undoped_gap_eV": 0.878, "gap_change_eV": -0.098, "conduction_edge": {"shift_eV": 0.029, "weight_kept_percent": 98, "on_the_dopant_percent": 0.2}, "valence_edge": {"shift_eV": 0.127, "weight_kept_percent": 79, "on_the_dopant_percent": 5.8, "split_between": [{"shift_eV": -0.316, "weight_percent": 19}, {"shift_eV": 0.128, "weight_percent": 79}]}, "next_valleys": [{"band": "conduction", "at": "K", "from_the_edge_when_undoped_eV": 0.139, "change_eV": -0.022}, {"band": "valence", "at": "K", "from_the_edge_when_undoped_eV": 0.071, "change_eV": 0.086}], "free_holes": {"with_the_dopant": {"fermi_level_below_the_conduction_edge_eV": 0.87, "optical_mass_in_electron_masses": 1.01, "unscreened_plasma_energy_eV": 0.861}, "undoped_in_a_uniform_background": {"gap_change_eV": 0.005, "fermi_level_below_the_valence_edge_eV": 0.138, "optical_mass_in_electron_masses": 1.22, "unscreened_plasma_energy_eV": 0.782}, "undoped_with_rigid_bands": {"fermi_level_below_the_valence_edge_eV": 0.139, "optical_mass_in_electron_masses": 1.21, "optical_mass_by_axis": {"across c": 1.04, "along c": 1.85}, "unscreened_plasma_energy_eV": 0.784, "states_at_the_fermi_level_per_eV_cm3": 8e+21}, "rigid_bands'_change_with_spin_orbit_coupling": {"fermi_level's_depth_eV": -0.018, "optical_mass_percent": -1}}, "band_at_the_fermi_surface": {"slope_over_the_undoped_band's": 1.21, "at_each_pair_of_k_points": [1.28, 1.16], "with_only_the_seven_nearest_put_down_to_the_array": 1.02, "with_the_array's_own_slowing": 0.6, "weight_kept_percent": 52, "on_the_dopant_percent": 7.7, "mostly_in_its_shell": "p", "on_the_replaced_atom_when_undoped_percent": 0.6}, "notes": ["It may also have a state with a moment, as another method does. Their energies weren't compared.", "The mass with the dopant is rough, and may change much with the cell, since the band keeps only 52% of its weight at the sampled k-points."]}, "TASK, a meta-GGA made for band gaps": {"k_mesh": "3×3×3, through Γ", "spin": "It was started with a moment, and lost it.", "outcome": "Each dopant gives 1 free hole to the host's valence band, or 5.4×10²⁰ cm⁻³.", "undoped_gap_eV": 1.085, "gap_change_eV": -0.106, "conduction_edge": {"shift_eV": 0.029, "weight_kept_percent": 97, "on_the_dopant_percent": 0.2}, "valence_edge": {"shift_eV": 0.136, "weight_kept_percent": 80, "on_the_dopant_percent": 5.7, "split_between": [{"shift_eV": -0.343, "weight_percent": 18}, {"shift_eV": 0.139, "weight_percent": 80}]}, "next_valleys": [{"band": "conduction", "at": "K", "from_the_edge_when_undoped_eV": 0.027, "change_eV": -0.023}, {"band": "valence", "at": "K", "from_the_edge_when_undoped_eV": 0.038, "change_eV": 0.093}], "free_holes": {"with_the_dopant": {"fermi_level_below_the_conduction_edge_eV": 1.07, "optical_mass_in_electron_masses": 0.962, "unscreened_plasma_energy_eV": 0.88}, "undoped_in_a_uniform_background": {"gap_change_eV": 0.003, "fermi_level_below_the_valence_edge_eV": 0.131, "absorption_edge's_rise_eV": 0.1, "optical_mass_in_electron_masses": 1.1, "unscreened_plasma_energy_eV": 0.822}, "undoped_with_rigid_bands": {"fermi_level_below_the_valence_edge_eV": 0.131, "absorption_edge's_rise_eV": 0.097, "optical_mass_in_electron_masses": 1.1, "optical_mass_by_axis": {"across c": 0.923}, "unscreened_plasma_energy_eV": 0.822, "states_at_the_fermi_level_per_eV_cm3": 7.9e+21}}, "band_at_the_fermi_surface": {"slope_over_the_undoped_band's": 1.15, "at_each_pair_of_k_points": [1.22, 1.1], "with_only_the_seven_nearest_put_down_to_the_array": 0.99, "with_the_array's_own_slowing": 0.66, "weight_kept_percent": 55, "on_the_dopant_percent": 7.7, "mostly_in_its_shell": "p", "on_the_replaced_atom_when_undoped_percent": 0.6}, "notes": ["It may also have a state with a moment, as another method does. Their energies weren't compared.", "The mass with the dopant is rough, and may change much with the cell, since the band keeps only 55% of its weight at the sampled k-points.", "It's given no absorption edge with the dopant, since the conduction band wasn't followed at that transition's k-point."]}, "LAK, a meta-GGA made for gaps and bonding": {"k_mesh": "3×3×3, through Γ", "spin": "It was started with a moment, and the array's moments are all parallel. An edge's level is the two spins' mean.", "outcome": "Each dopant gives 1 free hole to the host's valence band, or 5.4×10²⁰ cm⁻³.", "moment_bohr_magnetons": {"in_the_dopant's_sphere": 0.04, "in_its_neighbours'": 0.17}, "undoped_gap_eV": 0.942, "gap_change_eV": -0.103, "conduction_edge": {"shift_eV": 0.03, "weight_kept_percent": 98, "on_the_dopant_percent": 0.2, "minority_spin_over_majority_eV": 0.009}, "valence_edge": {"shift_eV": 0.132, "weight_kept_percent": 77, "on_the_dopant_percent": 5.4, "split_in_the_minority_spin_between": [{"shift_eV": -0.3, "weight_percent": 22}, {"shift_eV": 0.176, "weight_percent": 77}], "minority_spin_over_majority_eV": 0.087}, "next_valleys": [{"band": "conduction", "at": "K", "from_the_edge_when_undoped_eV": 0.172, "change_eV": -0.018}, {"band": "valence", "at": "K", "from_the_edge_when_undoped_eV": 0.025, "change_eV": 0.096}], "free_holes": {"undoped_in_a_uniform_background": {"gap_change_eV": -0.001, "fermi_level_below_the_valence_edge_eV": 0.121, "optical_mass_in_electron_masses": 1.16, "unscreened_plasma_energy_eV": 0.802}, "undoped_with_rigid_bands": {"fermi_level_below_the_valence_edge_eV": 0.121, "optical_mass_in_electron_masses": 1.16, "optical_mass_by_axis": {"across c": 0.983, "along c": 1.8}, "unscreened_plasma_energy_eV": 0.802, "states_at_the_fermi_level_per_eV_cm3": 8.1e+21}}, "notes": ["We couldn't follow the unfolded band at the sampled k-points, where the dopant mixes strongly with it or another band crosses it, so it's given no Fermi level or mass."]}, "no_result": {"HSE06": "It wasn't run in this cell."}}, "run_times": ["PBEsol relaxation of a doped cell in VASP, 8 runs (72 atoms): 880 to 2,990 s each on 8 vCPUs (AMD EPYC, Intel Xeon).", "r²SCAN+rVV10 relaxation of a doped cell in VASP, 3 runs (72 atoms): 1,434 to 7,527 s each on 32 vCPUs (AMD EPYC, Intel Xeon).", "r²SCAN bands of the doped cell in VASP, 2 runs (72 atoms): 1,949 to 2,092 s each on 32 vCPUs (AMD EPYC).", "r²SCAN bands of the undoped cell in VASP (72 atoms): 693 s on 32 vCPUs (AMD EPYC).", "r²SCAN bands of the undoped cell with carriers in a uniform background in VASP (72 atoms): 724 s on 32 vCPUs (AMD EPYC).", "TASK bands of the doped cell in VASP (72 atoms): 1,925 s on 32 vCPUs (AMD EPYC).", "TASK bands of the undoped cell in VASP (72 atoms): 557 s on 32 vCPUs (Intel Xeon).", "TASK bands of the undoped cell with carriers in a uniform background in VASP (72 atoms): 1,565 s on 32 vCPUs (Intel Xeon).", "LAK bands of the doped cell in VASP (72 atoms): 1,542 s on 32 vCPUs (Intel Xeon).", "LAK bands of the undoped cell in VASP (72 atoms): 752 s on 32 vCPUs (Intel Xeon).", "LAK bands of the undoped cell with carriers in a uniform background in VASP (72 atoms): 1,118 s on 32 vCPUs (AMD EPYC).", "r²SCAN+rVV10 stress of the doped cell in VASP (72 atoms): 2,897 s on 32 vCPUs (Intel Xeon).", "r²SCAN+rVV10 stress of the undoped cell in VASP (72 atoms): 2,081 s on 32 vCPUs (Intel Xeon)."]}